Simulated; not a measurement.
{"formula": "C5H11ClN4O", "space_group": "P2_1", "property": "Bader charges", "method": {"name": "r²SCAN+rVV10, with Bader's analysis of the density", "program": "our DFT code", "known_error": "In our tests on over 100 crystals, our DFT code's and VASP's mean charges of an element differed by 0.01 e in the median, and by about 0.3 e at most, in perchlorates, where our DFT code's match a calculation with all the electrons."}, "notes": ["Sites are numbered by element in the order of the structure's list, and are given only where an element's atoms differ by 0.05 e or more.", "A Bader charge is not an oxidation state: in a salt it's usually smaller, and in an alloy it also counts how the atoms share the space.", "Our own script averages the atoms' charges, and gives any maximum of the density on a bond between two like atoms of a non-metal or metalloid to those atoms.", "The remaining notes are on the crystal's structure and ground state.", "In a crystal of molecules, the gap in r²SCAN+rVV10 was typically 35 to 45% narrower than by G₀W₀ in our tests."], "structure": {"cell": {"a": 5.097, "b": 10.396, "c": 7.301, "beta": 94.87}, "sites": [["C", "2a", 0.0583, 0, 0.4636], ["C", "2a", 0.053, 0.6351, 0.5569], ["C", "2a", 0.0702, 0.5315, 0.8598], ["C", "2a", 0.0742, 0.4321, 0.7059], ["C", "2a", 0.1735, 0.0202, 0.0368], ["H", "2a", -0.005, 0.4566, 0.4083], ["H", "2a", 0.0294, 0.8446, 0.261], ["H", "2a", 0.0759, 0.2073, 0.5106], ["H", "2a", 0.0865, 0.2166, 0.2087], ["H", "2a", 0.1774, 0.9244, 0.9755], ["H", "2a", 0.2431, 0.7126, 0.7958], ["H", "2a", 0.243, 0.5262, 0.9578], ["H", "2a", 0.2505, 0.6413, 0.5111], ["H", "2a", 0.2775, 0.4089, 0.6819], ["H", "2a", 0.3497, 0.0311, 0.1316], ["H", "2a", 0.416, 0.9467, 0.5525], ["O", "2a", 0.3362, 0.0049, 0.4582], ["N", "2a", 0.0729, 0.66, 0.7609], ["N", "2a", 0.1622, 0.1183, 0.8903], ["N", "2a", 0.3728, 0.1585, 0.8453], ["N", "2a", 0.4478, 0.7053, 0.2084], ["Cl", "2a", 0.4214, 0.3359, 0.2217]], "relaxed_in": "r²SCAN+rVV10", "starting_structure": "a measured one from the Crystallography Open Database"}, "values": {"mean_charges_e": {"C": 0.28, "H": 0.19, "O": -1.18, "N": -0.4, "Cl": -0.75}, "charges_of_unlike_sites_e": {"C1": 0.55, "C2": 0.24, "C3": 0.28, "C4": -0.02, "C5": 0.34, "H1": 0.06, "H2": 0.06, "H3": 0.07, "H4": 0.48, "H5": 0.08, "H6": 0.48, "H7": 0.07, "H8": 0.11, "H9": 0.05, "H10": 0.07, "H11": 0.6, "N1": -1.09, "N2": -0.38, "N3": -0.18, "N4": 0.07}, "mean_basin_volumes_Å3": {"C": 7.4, "H": 4.9, "O": 16.0, "N": 13.1, "Cl": 33.4}}, "ground_state": {"method": "r²SCAN+rVV10", "program": "our DFT code", "energy_above_hull_meV_per_atom": 266, "magnetic_order": "none"}, "run_times": {"this_property": ["Our DFT code, r²SCAN+rVV10 single point with Bader charges (44 atoms, 108 k-points): 25 s on 16 vCPUs (AMD EPYC)."]}}